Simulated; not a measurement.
{"formula": "La3In3Ga", "space_group": "C2/m", "property": "Bader charges", "method": {"name": "r²SCAN, with Bader's analysis of the density", "program": "our DFT code", "known_error": "In our tests on over 100 crystals, our DFT code's and VASP's mean charges of an element differed by 0.01 e in the median, and by about 0.3 e at most, in perchlorates, where our DFT code's match a calculation with all the electrons."}, "notes": ["Sites are numbered by element in the order of the structure's list, and are given only where an element's atoms differ by 0.05 e or more.", "A Bader charge is not an oxidation state: in a salt it's usually smaller, and in an alloy it also counts how the atoms share the space.", "Our own script averages the atoms' charges, and gives any maximum of the density on a bond between two like atoms of a non-metal or metalloid to those atoms.", "Electrons between the atoms, as in an electride, count as an atom's unless the density has a maximum there.", "The remaining notes are on the crystal's structure and ground state.", "r²SCAN can give a metal moments that are too large, or that the real one lacks, and can choose the wrong order."], "caution": "The crystal's structure or ground state is in some doubt; see the notes after the results.", "structure": {"cell": {"a": 11.977, "b": 4.663, "c": 15.739, "beta": 108.41}, "sites": [["La", "4i", 0.0166, 0, 0.384], ["La", "4i", 0.1071, 0, 0.9217], ["La", "4i", 0.2372, 0, 0.2316], ["In", "4i", 0.3424, 0, 0.4598], ["In", "4i", 0.3915, 0, 0.923], ["In", "4i", 0.4794, 0, 0.7674], ["Ga", "4i", 0.2758, 0, 0.6197]], "relaxed_in": "r²SCAN", "starting_structure": "a calculated one from the Alexandria database"}, "values": {"mean_charges_e": {"La": 1.29, "In": -1.03, "Ga": -0.8}, "charges_of_unlike_sites_e": {"In1": -0.56, "In2": -1.31, "In3": -1.22}, "mean_basin_volumes_Å3": {"La": 27.2, "In": 33.9, "Ga": 25.4}}, "ground_state": {"method": "r²SCAN", "program": "our DFT code", "energy_above_hull_meV_per_atom": 45, "magnetic_order": "antiferromagnetic", "kind_of_order_is_decided_in_this_method": false}, "notes_on_the_results": {"notes": ["The remaining notes are on the crystal's structure and ground state.", "The magnetic order is undecided, since the lowest states are too close to rank with confidence."]}, "run_times": {"this_property": ["Our DFT code, r²SCAN single point with Bader charges (28 atoms, 150 k-points, spin-polarised): 6.6 min on 16 vCPUs (AMD EPYC)."]}}